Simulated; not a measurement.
{"formula": "KPbCl3", "space_group": "Cmcm", "property": "electric field gradients and quadrupole couplings", "method": {"name": "r²SCAN+rVV10", "program": "dft", "known_error": "In our tests on 74 crystals, 83 quadrupole couplings of various elements lay typically 10% from the measured ones, and within 25% four times in five, though small ones can be far off."}, "notes": ["The gradients are for atoms at rest. Vzz is the tensor's principal value of largest size. A coupling is the size of eQVzz/h, for the isotope's tabulated quadrupole moment Q (Stone, IAEA, INDC(NDS)-0833, 2021). A site's number counts its element's sites in the structure's order.", "Spin–orbit coupling is left out, which can move the gradients at and beside Pb. In our tests it moved some heavy elements' by next to nothing, and Bi's in Bi₂Se₃ by over half.", "We haven't compared a gradient at Pb with measurement, so the known error doesn't cover it.", "The remaining notes are on the crystal's structure and ground state.", "Without spin–orbit coupling, the gap in r²SCAN+rVV10 of a halide of Tl or Pb is typically about 10% too narrow.", "With spin–orbit coupling a gap in r²SCAN+rVV10 is usually too narrow, so it needn't be nearer the real one than the gap without."], "caution": "Some of these results are doubtful; see the notes after them.", "structure": {"cell": {"a": 4.179, "b": 13.52, "c": 10.459}, "sites": [["K", "4c", 0, 0.2496, 0.25], ["Pb", "4a", 0, 0, 0], ["Cl", "4c", 0, 0.9173, 0.25], ["Cl", "8f", 0, 0.3583, 0.561]], "relaxed_in": "r²SCAN+rVV10", "starting_structure": "a calculated one from the Open Quantum Materials Database"}, "values": {"sites": {"K": {"Vzz_1e21_V_per_m2": -0.52, "asymmetry": 0.75, "isotope": "39K", "quadrupole_coupling_size_MHz": 0.761, "highest_NQR_line_MHz": 0.415}, "Pb": {"Vzz_1e21_V_per_m2": 4.09, "asymmetry": 0.95}, "Cl1": {"Vzz_1e21_V_per_m2": 6.17, "asymmetry": 0.65, "Vzz_axis": "along c", "isotope": "35Cl", "quadrupole_coupling_size_MHz": 12.2, "highest_NQR_line_MHz": 6.51}, "Cl2": {"Vzz_1e21_V_per_m2": -5.16, "asymmetry": 0.14, "Vzz_axis": "at 87° to its shortest bond (to Pb)", "isotope": "35Cl", "quadrupole_coupling_size_MHz": 10.2, "highest_NQR_line_MHz": 5.12}}}, "ground_state": {"method": "r²SCAN+rVV10", "program": "dft", "energy_above_hull_meV_per_atom": 26, "magnetic_order": "none"}, "notes_on_the_results": {"notes": ["By Löwdin's projections, Cl1's p orbital along the axis of Vzz holds 1.75 electrons, and the two across it 1.91 each on average; Cl2's p orbital along the axis of Vzz holds 1.94 electrons, and the two across it 1.82 each on average. These counts move charge from anions to cations, so they compare only between sites with like neighbours, and to about 0.03 electron. In our tests an imbalance of under 0.2 electron followed the gradient poorly.", "Where the asymmetry is near 1, Vzz's sign and axis say little."]}, "run_times": {"this_property": ["r²SCAN+rVV10 single point with electric field gradients (10 atoms, 144 k-points): 27 s on 4 vCPUs (Intel Xeon).", "r²SCAN+rVV10 single point (10 atoms, 144 k-points): 21 s on 4 vCPUs (Intel Xeon).", "Together these used 3.2 vCPU-minutes."]}}